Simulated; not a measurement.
{"formula": "Ti6AuIn", "space_group": "Pm-3", "property": "Bader charges", "method": {"name": "r²SCAN, with Bader's analysis of the density", "program": "our DFT code", "known_error": "In our tests on over 100 crystals, our DFT code's and VASP's mean charges of an element differed by 0.01 e in the median, and by about 0.3 e at most, in perchlorates, where our DFT code's match a calculation with all the electrons."}, "notes": ["A Bader charge is not an oxidation state: in a salt it's usually smaller, and in an alloy it also counts how the atoms share the space.", "Our own script averages the atoms' charges, and gives any maximum of the density on a bond between two like atoms of a non-metal or metalloid to those atoms.", "Electrons between the atoms, as in an electride, count as an atom's unless the density has a maximum there.", "The values leave out spin–orbit coupling."], "caution": "The crystal's structure or ground state is in some doubt; see the notes after the results.", "structure": {"cell": {"a": 5.16}, "sites": [["Ti", "6f", 0.2437, 0, 0.5], ["Au", "1a", 0, 0, 0], ["In", "1b", 0.5, 0.5, 0.5]], "relaxed_in": "r²SCAN", "starting_structure": "a calculated one from the Open Quantum Materials Database"}, "values": {"mean_charges_e": {"Ti": 0.71, "Au": -2.53, "In": -1.71}, "mean_basin_volumes_Å3": {"Ti": 13.7, "Au": 28.5, "In": 26.6}}, "ground_state": {"method": "r²SCAN", "program": "our DFT code", "energy_above_hull_meV_per_atom": 14, "magnetic_order": "antiferromagnetic"}, "notes_on_the_results": {"notes": ["The remaining notes are on the crystal's structure and ground state.", "DFT often gives a metal weak moments that the real one lacks, so this one's may not be real.", "In its magnetic order, a distortion strains the crystal by up to 0.3%, which is averaged out in the structure that is given."]}, "run_times": {"this_property": ["Our DFT code, r²SCAN single point with Bader charges (16 atoms, 432 k-points, spin-polarised): 80 s on 16 vCPUs (AMD EPYC)."]}}